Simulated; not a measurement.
{"formula": "Na2In2SnSe6", "space_group": "C2/m", "property": "Bader charges", "method": {"name": "r²SCAN+rVV10, with Bader's analysis of the density", "program": "our DFT code", "known_error": "In our tests on over 100 crystals, our DFT code's and VASP's mean charges of an element differed by 0.01 e in the median, and by about 0.3 e at most, in perchlorates, where our DFT code's match a calculation with all the electrons."}, "notes": ["A Bader charge is not an oxidation state: in a salt it's usually smaller, and in an alloy it also counts how the atoms share the space.", "Our own script averages the atoms' charges, and gives any maximum of the density on a bond between two like atoms of a non-metal or metalloid to those atoms.", "The values leave out spin–orbit coupling.", "The remaining notes are on the crystal's structure and ground state.", "The gap in r²SCAN+rVV10 is typically 20 to 30% too narrow, by our tests."], "structure": {"cell": {"a": 6.79, "b": 11.769, "c": 7.368, "beta": 108.03}, "sites": [["Na", "4g", 0, 0.1663, 0], ["In", "4h", 0, 0.3292, 0.5], ["Sn", "2c", 0, 0, 0.5], ["Se", "4i", 0.2532, 0, 0.2835], ["Se", "8j", 0.2391, 0.1639, 0.7238]], "relaxed_in": "r²SCAN+rVV10", "starting_structure": "a calculated one from the Alexandria database"}, "values": {"mean_charges_e": {"Na": 0.86, "In": 1.26, "Sn": 1.42, "Se": -0.94}, "mean_basin_volumes_Å3": {"Na": 9.7, "In": 16.5, "Sn": 16.6, "Se": 35.0}}, "ground_state": {"method": "r²SCAN+rVV10", "program": "our DFT code", "energy_above_hull_meV_per_atom": 9, "magnetic_order": "none"}, "run_times": {"this_property": ["Our DFT code, r²SCAN+rVV10 single point with Bader charges (11 atoms, 180 k-points): 24 s on 16 vCPUs (Intel Xeon)."]}}